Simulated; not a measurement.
{"formula": "Sr2MnPt2", "space_group": "Immm", "property": "magnetic ground state among collinear orders", "method": {"name": "r²SCAN", "program": "dft", "known_error": "On metals of V to Ni other than oxides and halides in our tests, it told rightly whether a magnet has a net moment or is an antiferromagnet in 82 of 96, made strong magnets' net moments 14% too large on average, and gave moments to 13 of 22 that have no magnetic order. Its competing phases and elements may have used any of our builds. Put on one zero, their energies agreed within 0.13 meV per atom in nine of ten, but about one magnetic run in fifty ended in another state."}, "notes": ["The moments are spins alone, and a site's is that within a sphere whose radius is about 0.4 of its atom's shortest bond.", "The values with spin–orbit coupling rest on a further run, with no atom moved and the spins started along c. All the others leave it out.", "Plain r²SCAN's moments in the antiferromagnetic metals that we tested were about right where the measured ones are large, but 1 to 2 μB too high where those are about 2 μB or less. Plain r²SCAN also gives moments, small or large, to many metals that have no magnetic order."], "caution": "Some of these results are doubtful; see the notes after them.", "structure": {"cell": {"a": 4.373, "b": 5.784, "c": 9.485}, "sites": [["Sr", "4i", 0, 0, 0.3021], ["Mn", "2b", 0, 0.5, 0.5], ["Pt", "4g", 0, 0.2558, 0]], "relaxed_in": "r²SCAN", "starting_structure": "a calculated one from the Alexandria database"}, "values": {"magnetic_order": "antiferromagnetic", "kind_of_order_is_decided_in_this_method": true, "net_moment_μB_per_formula_unit": 0.0, "site_moments_μB": {"Mn": [4.11, -4.11]}, "with_spin_orbit": {"sizes_of_spin_moments_μB": {"Mn": 4.11}}, "without_it_on_the_same_k_points": {"sizes_of_spin_moments_μB": {"Mn": 4.11}}, "list_of_orders": [{"order": "the ground state's order (spins opposed in all of the Mn–Mn pairs at 4.33 Å, none at 5.88 Å and half at 5.98 Å)", "energy_meV_per_magnetic_atom": -43}, {"order": "spins opposed in all of the Mn–Mn pairs at 4.33 Å, all at 5.88 Å and half at 5.98 Å", "energy_meV_per_magnetic_atom": -36}, {"order": "spins opposed in all of the Mn–Mn pairs at 4.33 Å, half at 5.88 Å and half at 5.98 Å", "energy_meV_per_magnetic_atom": -34}, {"order": "spins opposed in none of the Mn–Mn pairs at 4.33 Å, all at 5.88 Å and half at 5.98 Å", "energy_meV_per_magnetic_atom": -8.5}, {"order": "parallel spins", "energy_meV_per_magnetic_atom": 0}]}, "ground_state": {"method": "r²SCAN", "program": "dft", "energy_above_hull_meV_per_atom": 15}, "notes_on_the_results": {"notes": ["By their coarse meshes of k-points, the list's energies can be several meV off.", "Spins are opposed in all of the Mn–Mn pairs at 4.37 Å and in none at 5.78 Å. The spins form alternating (101) layers, 4.0 Å apart.", "This is the lowest state found from six collinear starts. The list's distances and energies, per Mn, are from rougher runs with fewer k-points, on the structure relaxed from parallel spins. With the two compared states relaxed and with the full k-points, this state lies 45 meV per Mn below parallel spins. The list leaves out further states, from +10.4 up."]}}